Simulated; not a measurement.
{"formula": "Dy2NiMnO6", "space_group": "P2_1/c", "property": "lattice thermal conductivity", "of": {"temperature_K": 300}, "method": {"name": "the phonons' Boltzmann equation with three-phonon, four-phonon and isotope scattering but none by spins, and wave-like tunnelling between branches, on forces from r²SCAN+U", "program": "Our DFT code, phono3py 4.13 and FourPhonon 1.3, with our own scripts for the force constants", "known_error": "In our test of r²SCAN near 300 K on 44 crystals that are bonded in three dimensions, it lay typically 13% above single crystals' measured values and 50% above polycrystals', and one in ten was off by a factor of 2. None of those was a metal or a magnet, or held hydrogen."}, "notes": ["The crystal is taken as perfectly ordered, and any mixing of its elements on one kind of site, as in a solid solution, would usually lower the conductivity, and greatly if their masses differ widely.", "The conductivity is a mean over directions, for the perfect lattice as it is at 0 K, whether or not that survives to this temperature.", "The force constants were fitted to the forces in 70 randomly displaced supercells, with Born charges found by perturbation theory in our DFT code with PBEsol+U, on the crystal as relaxed in that, with a U of 3.9 eV on Mn and 6.2 eV on Ni.", "The forces are those of the ferromagnetic state that was calculated, at 0 K. Heat that the spins carry is left out, and so is their scattering of phonons. That scattering would lower the lattice's part, above all where the spins are disordered. In our test at 300 K, MnF₂, MnO and MnTe, and NiO and Fe₂O₃ with a U, came out at 0.7 to 1.4 times their measured conductivities, but Cr₂O₃ at 3.4 times.", "The strongest bonds set the cubic forces' share, which says little of a loosely held atom.", "The carriers' medians are weighted by the heat that each mode carries, and that of the free path needn't be the product of the other two. These medians follow whichever modes still carry the heat, so more scattering can raise them.", "Branches are counted from the lowest at each wavevector.", "The phonons' mesh has 315 wavevectors, and a listed mode's share of the heat is that of all its equivalent wavevectors together. The modes nearest Γ also stand for the longer waves that the mesh misses, so their shares, and those of the lowest frequencies, depend on the mesh.", "Tunnelling between branches is in the conductivity, and is left out of the shares of the heat and of the medians.", "The 4f levels of Dy, which scatter phonons and hold heat in a real crystal, are left out.", "The heat capacity and the diffusivity too are the vibrations' alone.", "Wavevectors q are in the reciprocal axes of the conventional cell.", "Our tests of these vibrations against measurement had no crystal with a partly filled 4f shell in the core.", "The remaining notes are on the crystal's structure and ground state.", "Dy is calculated as trivalent, with its 4f electrons held in the core, so their moment and levels are left out. Its PAW file is pslibrary's, regenerated with an added f projector that was set by agreement with VASP.", "In our tests on oxides, the gap in r²SCAN with a U missed measured ones by 0.5 eV on average, and was about as often too wide as too narrow.", "r²SCAN+U can choose the wrong magnetic order, or give one to a crystal that really has none."], "structure": {"cell": {"a": 5.211, "b": 5.541, "c": 9.083, "beta": 124.54}, "sites": [["Dy", "4e", 0.2296, 0.0717, 0.749], ["Ni", "2a", 0, 0, 0], ["Mn", "2d", 0.5, 0, 0.5], ["O", "4e", 0.1512, 0.1872, 0.4487], ["O", "4e", 0.2614, 0.7082, 0.444], ["O", "4e", 0.364, 0.0342, 0.2581]], "relaxed_in": "r²SCAN+U (U = 2.4 eV on Ni and 1.7 eV on Mn)", "starting_structure": "a calculated one from the Open Quantum Materials Database"}, "values": {"conductivity_W_per_m_K": 7.3, "conductivity_by_axis_W_per_m_K": {"a": 7.0, "b": 7.1, "c": 7.3}, "principal_conductivities_W_per_m_K": [6.9, 7.1, 7.8], "isotopically_pure_conductivity_W_per_m_K": 7.3, "conductivity_in_100_nm_grains_W_per_m_K": 4.3, "conductivity_by_axis_within_one_100_nm_grain_W_per_m_K": {"a": 4.2, "b": 4.2, "c": 4.3}, "frequency_below_which_heat_is_carried_in_100_nm_grains_cm-1": {"50%": 74, "90%": 254}, "percent_of_heat_by_the_lowest_three_branches_in_100_nm_grains": 65, "lattice_thermal_diffusivity_mm2_per_s": 2.4, "isochoric_heat_capacity_MJ_per_m3_K": 2.97, "heat_carriers": {"median_free_path_nm": 72, "median_speed_km_per_s": 3.0, "median_lifetime_ps": 19, "percent_of_heat_capacity_that_carries_half_the_heat": 0.46}, "frequency_below_which_heat_is_carried_cm-1": {"50%": 58, "90%": 195}, "percent_of_heat_by_frequency_cm-1": {"0 to 50": 31, "50 to 100": 51, "100 to 150": 6, "150 to 200": 2, "200 to 250": 4, "250 to 300": 2, "over 300": 4}, "percent_of_heat_by_branch": {"1": 25, "2": 25, "3": 28, "4": 3, "5": 2, "6": 1, "7 to 60": 16}, "modes_that_carry_the_most_heat": [{"branch": 3, "at": "q = (1/9, 0, 0)", "equivalent_wavevectors": 2, "frequency_cm-1": 52, "speed_km_per_s": 5.7, "lifetime_ps": 44, "percent_of_heat": 4.5}, {"branch": 3, "at": "q = (1/9, 0, −1/5)", "equivalent_wavevectors": 2, "frequency_cm-1": 48, "speed_km_per_s": 5.6, "lifetime_ps": 44, "percent_of_heat": 4.2}, {"branch": 3, "at": "q = (0, 1/7, 1/5)", "equivalent_wavevectors": 4, "frequency_cm-1": 76, "speed_km_per_s": 5.3, "lifetime_ps": 23, "percent_of_heat": 3.6}, {"branch": 3, "at": "q = (0, 1/7, 0)", "equivalent_wavevectors": 2, "frequency_cm-1": 50, "speed_km_per_s": 5.5, "lifetime_ps": 34, "percent_of_heat": 3.6}, {"branch": 3, "at": "q = (1/9, 1/7, 0)", "equivalent_wavevectors": 4, "frequency_cm-1": 74, "speed_km_per_s": 5.3, "lifetime_ps": 19, "percent_of_heat": 3.0}, {"branch": 3, "at": "q = (0, 0, 1/5)", "equivalent_wavevectors": 2, "frequency_cm-1": 55, "speed_km_per_s": 5.7, "lifetime_ps": 27, "percent_of_heat": 2.7}, {"branch": 3, "at": "q = (1/9, 1/7, −1/5)", "equivalent_wavevectors": 4, "frequency_cm-1": 73, "speed_km_per_s": 5.5, "lifetime_ps": 16, "percent_of_heat": 2.7}, {"branch": 2, "at": "q = (0, 1/7, 0)", "equivalent_wavevectors": 2, "frequency_cm-1": 32, "speed_km_per_s": 3.6, "lifetime_ps": 53, "percent_of_heat": 2.4}], "heat_capacity_weighted_anharmonic_linewidth_percent_of_frequency": 1.7, "cubic_forces_at_classical_thermal_displacements_percent_of_harmonic": 14, "four_phonon_percent_of_heat_carrying_phonons_scattering": 6, "tunnelling_percent_of_conductivity": 5}, "ground_state": {"method": "r²SCAN+U", "program": "our DFT code", "energy_above_hull_meV_per_atom": 0, "magnetic_order_without_4f_moments": "ferromagnetic"}, "notes_on_the_results": {"notes": ["The direction of the lowest principal value lies 16° from a.", "The conductivity would be 6% higher without four-phonon scattering, and unchanged in the relaxation-time approximation.", "Our own correction for the longest sound waves, which phono3py's mesh samples poorly, gives 19% of the conductivity.", "The grains' walls are taken to scatter every phonon. The conductivity in grains includes 0.36 W/(m K) of tunnelling, which was calculated again with the walls' scattering added to the modes' widths. The values by axis within one grain include tunnelling.", "Tunnelling isn't calculated again for the mean values without four-phonon scattering and with one isotope of each element, but is held at 0.36 W/(m K).", "By the fitted force constants, the lowest optical mode at Γ is 88 cm⁻¹, with 86% of its kinetic energy on Dy; and the lowest mode of the waves that double the cell, at q = (0, 0, 1/2), is 66 cm⁻¹, moving the atoms mostly along a, with 70% of its kinetic energy on Dy and 14% on O. A mode can be low because its atoms are heavy, so these shares needn't show which atom is held most loosely.", "A separate calculation of its harmonic spectrum, by frozen waves, found no imaginary mode at its own wavevectors."]}, "run_times": {"this_property": ["Drawing of randomly displaced supercells: 2 s on 4 vCPUs (AMD EPYC).", "Our DFT code, r²SCAN+U single point, 74 runs (spin-polarised): from 17 s (60 atoms, 2×2×2 k-mesh) to 64 s (100 atoms, 6 k-points) on 16 vCPUs (AMD EPYC), summing to 40 min.", "Our DFT code, PBEsol+U single point (20 atoms, 48 k-points, spin-polarised): 25 s on 4 vCPUs (AMD EPYC).", "Our DFT code, PBEsol+U single point (20 atoms, 200 k-points, spin-polarised): 28 s on 16 vCPUs (AMD EPYC).", "Our DFT code, PBEsol+U relaxation (20 atoms, 48 k-points, spin-polarised, 6 steps): 51 s on 16 vCPUs (AMD EPYC).", "Our DFT code, PBEsol+U single point with band energies, 4 runs (20 atoms, 200 k-points, spin-polarised): from 30 s (bands at 10 k-points) to 40 s (bands at 115 k-points) on 16 vCPUs (AMD EPYC), summing to 2.2 min.", "Our DFT code, PBEsol+U DFPT permittivity and Born charges with their ground state (20 atoms, 72 k-points, 384-point k-mesh for the field's response in a reduced basis, spin-polarised): 6.1 min on 16 vCPUs (AMD EPYC).", "phono3py and FourPhonon, phonon Boltzmann transport with three-phonon scattering and randomly sampled four-phonon processes, after a fit of force constants to given forces (20 atoms, 315 three-phonon q-points): 6.8 min on 16 vCPUs (AMD EPYC).", "Together these used 15 vCPU-hours."]}}